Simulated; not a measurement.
{"material": "amorphous SiO₂/largely crystalline HfO₂ with an oxide layer of 50% Li and 50% Ta", "family": "dipole layers between amorphous silica and largely crystalline hafnia", "design": {"dopant": "Li", "codopant": "Ta", "share": 50}, "added_cations_1e14_per_cm2": {"Li": 3.63, "Ta": 3.63}, "method": "Learned potentials made this structure. NEP89 quenched the two films, and PET-MAD relaxed them, and then, with every mass set to 25 u, melted the middle of the stack at 5000 K, held it at 3200 K for 4.5 ps, cooled it to 1400 K in 9 ps and then to 100 K, and relaxed it. r²SCAN at 500 eV (PAW, Γ point, dipole correction) then relaxed it for up to 12 steps, towards 0.12 eV/Å. Atoms tagged 0 stayed where the potentials put them, and those tagged 2 moved as one body. The undoped stacks' and crystalline oxides' values were calculated beforehand in the DFT code, with the same PAW files. A threshold shift is the vacuum step of a blank, which is the same stack with a layer of HfO₂, less this stack's.", "check_against_measurements": "This method missed its check: for six elements, differences between mean shifts were 0.32 V off, where 0.25 was allowed and predicting no change gives 0.44. That supports a large change's direction, and not its size. The other quantities are unchecked. No measured shift was compared for Li.", "limits": "There is no silicon channel, gate metal or fixed charge, and the layer was put at the interface by hand. The potentials have no explicit long-range electrostatics. PET-MAD's energies favour large dipoles more than r²SCAN's do, so it probably exaggerates differences between layers. The slab's free faces can set its gap. The melt's height is fixed by an assumed volume for each oxide, which the added thickness mostly repeats.", "note": "This is one small glass. Its step scatters from glass to glass by 0.6 to 1.2 V, depending on the layer, so only the mean of many is a prediction. A state's shares are as the DFT code divides it among the atoms, and another division would give other shares.", "zero_of_the_shifts": "The blank only adds HfO₂ to HfO₂, which should shift nothing, yet its vacuum step lies 0.26 ± 0.05 V from that of the stack with no layer, for an unknown cause. So the zero of these shifts is unsure by about that much, and those from the blank were mostly more negative than the measured ones.", "threshold_shift_of_all_cells_V": {"mean": -0.584, "standard_error": 0.069, "cells": 128, "mean_from_the_stack_with_no_layer": -0.319}, "r2SCAN": {"vacuum_step_hafnia_less_silica_eV": -1.359, "slab_gap_eV": 4.378, "highest_filled_state_shares": {"O": 0.95, "Si": 0.0, "Hf": 0.05, "Li": 0.0, "Ta": 0.0}, "lowest_empty_state_shares": {"O": 0.37, "Si": 0.01, "Hf": 0.29, "Li": 0.01, "Ta": 0.32}, "threshold_shift_V": 0.332, "largest_force_left_eV_per_angstrom": 0.106, "dopants": {"Li": {"effective_coordination_number": 3.1, "oxygen_bond_angstrom": 1.942, "share_of_its_oxygens_on_Si": 0.08, "share_of_its_oxygens_on_Hf": 0.83}, "Ta": {"effective_coordination_number": 4.84, "oxygen_bond_angstrom": 1.929, "share_of_its_oxygens_on_Si": 0.25, "share_of_its_oxygens_on_Hf": 0.56}}, "Si_O_Si_bridges": 45, "oxygens_on_one_Si": 6, "O_O_bonds": 0}, "structure_from_the_learned_potentials": {"cell_angstrom": [10.5, 10.5, 29.0], "elements": "O Si O Si O O O O O O Si O Si O O O O Si O Si O O O Si O O Si O O O O Si Si Si O O Si O Si O O O O O O O Si Si Si O Si O Si Si O Si O O O O Si O Si Si O O O O O O Si O O Hf O O O O O O O Hf O O Hf O O Hf Hf Hf Hf O O O O O Hf O O O O O Hf O Hf Hf Hf O Hf O Hf Hf O O O Hf O Hf Hf O O O O Hf O O O O O O Hf O O Hf O O Hf O O Hf Hf O O O Li O Ta O O O Ta Li O Li Ta O O Li Ta O O O O O", "tags": "10001100010110110101101110011001111100011100111000100111100001000000010011211212221112221112221121211221212112211211211221221222211222112112221111111111111111111111", "positions_angstrom": [[1.043, 3.799, 10.013], [8.499, 0.38, 6.636], [6.005, 5.307, 8.228], [9.253, 5.872, 7.171], [6.793, 2.069, 12.229], [6.953, 3.764, 10.181], [2.183, 1.842, 8.417], [8.112, 10.235, 8.079], [0.698, 2.908, 6.497], [6.212, 8.993, 9.503], [9.8, 2.844, 7.344], [9.312, 5.257, 10.446], [1.011, 2.23, 9.484], [5.594, 0.103, 7.61], [1.892, 2.414, 14.901], [3.83, 10.28, 14.514], [1.512, 9.627, 8.086], [6.47, 8.453, 10.992], [10.091, 1.973, 8.68], [9.084, 6.831, 10.09], [4.357, 3.818, 9.989], [7.318, 10.379, 5.624], [6.761, 0.96, 9.968], [3.999, 4.604, 11.37], [4.686, 8.507, 16.259], [7.854, 5.862, 6.339], [1.434, 7.113, 6.322], [10.44, 7.922, 13.412], [2.973, 8.478, 9.989], [1.994, 0.681, 6.056], [9.397, 4.352, 7.71], [0.681, 7.245, 12.165], [10.327, 1.565, 11.936], [0.67, 1.362, 14.894], [0.707, 5.603, 12.118], [5.039, 7.987, 11.637], [5.011, 2.874, 6.421], [5.503, 6.865, 6.121], [4.252, 7.87, 6.129], [7.681, 7.365, 10.81], [2.259, 7.737, 12.278], [0.969, 1.296, 10.802], [9.069, 6.907, 8.435], [4.816, 9.271, 5.413], [10.347, 7.635, 10.775], [3.599, 6.052, 10.812], [6.812, 3.645, 11.799], [2.5, 8.381, 8.477], [2.096, 2.129, 6.812], [8.59, 2.023, 6.614], [3.494, 7.598, 11.232], [5.71, 4.23, 5.84], [5.738, 3.947, 9.105], [0.049, 4.472, 11.155], [7.718, 4.441, 12.869], [7.373, 0.765, 11.458], [10.035, 3.172, 11.991], [1.685, 7.072, 7.942], [0.053, 6.23, 6.203], [9.991, 10.393, 6.33], [1.025, 9.971, 6.556], [1.826, 5.065, 15.143], [6.66, 10.376, 8.792], [6.28, 5.552, 6.628], [3.852, 8.416, 7.596], [5.303, 1.534, 5.539], [3.381, 3.003, 6.387], [5.571, 2.79, 7.966], [1.128, 8.597, 5.727], [0.32, 0.997, 13.338], [5.718, 0.02, 5.987], [2.946, 6.941, 5.636], [2.808, 2.655, 18.844], [8.177, 0.691, 16.258], [6.494, 9.091, 21.767], [4.172, 3.159, 16.164], [1.79, 7.908, 15.716], [6.491, 3.844, 21.768], [6.424, 1.201, 15.306], [8.244, 3.518, 23.579], [8.244, 8.77, 23.58], [4.742, 4.959, 22.062], [3.556, 0.694, 16.853], [1.329, 9.942, 20.004], [9.989, 10.019, 19.118], [9.992, 9.093, 21.764], [1.25, 1.076, 23.527], [8.242, 10.207, 22.054], [1.062, 6.201, 16.603], [2.496, 0.622, 18.762], [8.078, 4.237, 17.541], [9.996, 1.118, 21.573], [4.744, 1.076, 23.526], [2.99, 3.846, 21.769], [10.058, 4.926, 17.746], [4.88, 10.425, 19.725], [4.744, 10.206, 22.055], [6.776, 7.707, 18.228], [1.241, 3.516, 23.587], [2.966, 9.195, 17.998], [7.908, 2.303, 17.841], [6.493, 6.369, 21.577], [2.992, 7.622, 23.158], [8.183, 5.288, 19.657], [2.992, 2.369, 23.154], [4.282, 3.839, 18.052], [9.993, 2.372, 23.155], [4.689, 5.141, 14.573], [10.206, 8.794, 15.169], [1.238, 8.769, 23.581], [1.243, 4.957, 22.061], [10.075, 6.246, 19.448], [1.138, 10.361, 15.456], [2.995, 1.122, 21.567], [8.273, 0.099, 19.951], [2.853, 6.472, 19.422], [4.738, 3.516, 23.582], [6.248, 6.256, 19.426], [5.201, 9.0, 18.148], [9.996, 3.841, 21.768], [8.236, 1.079, 23.524], [1.273, 5.177, 20.028], [1.249, 6.329, 23.531], [1.241, 10.209, 22.054], [9.418, 8.062, 19.23], [2.997, 6.372, 21.574], [2.991, 9.097, 21.772], [9.992, 6.368, 21.577], [8.244, 6.328, 23.532], [9.822, 7.169, 16.219], [6.574, 1.116, 19.336], [6.491, 1.119, 21.568], [4.744, 8.766, 23.58], [6.494, 7.62, 23.159], [1.195, 7.122, 18.44], [5.377, 2.638, 19.24], [9.993, 7.624, 23.156], [4.506, 5.077, 19.911], [4.585, 7.555, 19.472], [6.491, 2.371, 23.152], [8.245, 4.958, 22.059], [4.743, 6.326, 23.536], [9.383, 9.811, 17.205], [6.596, 10.464, 17.68], [8.487, 8.092, 17.504], [8.482, 9.759, 14.839], [3.149, 3.933, 14.424], [9.772, 1.773, 15.619], [7.575, 4.703, 15.682], [6.886, 7.037, 14.028], [6.57, 5.31, 14.197], [0.945, 3.075, 18.529], [5.46, 4.549, 12.154], [7.14, 8.903, 13.883], [3.03, 9.347, 16.021], [6.927, 9.74, 11.962], [2.961, 5.41, 17.713], [3.753, 2.595, 20.426], [4.595, 1.379, 15.242], [4.33, 2.418, 13.756], [2.938, 4.162, 12.502], [8.974, 0.79, 11.503], [6.185, 4.89, 17.929], [0.676, 1.099, 18.276]]}, "structure_after_r2SCAN": {"cell_angstrom": [10.5, 10.5, 29.0], "elements": "O Si O Si O O O O O O Si O Si O O O O Si O Si O O O Si O O Si O O O O Si Si Si O O Si O Si O O O O O O O Si Si Si O Si O Si Si O Si O O O O Si O Si Si O O O O O O Si O O Hf O O O O O O O Hf O O Hf O O Hf Hf Hf Hf O O O O O Hf O O O O O Hf O Hf Hf Hf O Hf O Hf Hf O O O Hf O Hf Hf O O O O Hf O O O O O O Hf O O Hf O O Hf O O Hf Hf O O O Li O Ta O O O Ta Li O Li Ta O O Li Ta O O O O O", "tags": "10001100010110110101101110011001111100011100111000100111100001000000010011211212221112221112221121211221212112211211211221221222211222112112221111111111111111111111", "positions_angstrom": [[1.056, 3.778, 9.989], [8.499, 0.38, 6.636], [6.005, 5.307, 8.228], [9.253, 5.872, 7.171], [6.851, 2.04, 12.223], [6.969, 3.749, 10.16], [2.183, 1.842, 8.417], [8.112, 10.235, 8.079], [0.698, 2.908, 6.497], [6.225, 8.983, 9.489], [9.8, 2.844, 7.344], [9.328, 5.23, 10.454], [1.014, 2.211, 9.48], [5.594, 0.103, 7.61], [2.024, 2.144, 14.95], [3.959, 9.985, 14.458], [1.512, 9.627, 8.086], [6.491, 8.436, 10.971], [10.091, 1.973, 8.68], [9.103, 6.802, 10.089], [4.376, 3.808, 10.002], [7.318, 10.379, 5.624], [6.773, 0.944, 9.976], [4.04, 4.54, 11.418], [4.785, 8.167, 16.207], [7.854, 5.862, 6.339], [1.434, 7.113, 6.322], [10.448, 7.776, 13.407], [2.99, 8.413, 9.984], [1.994, 0.681, 6.056], [9.397, 4.352, 7.71], [0.715, 7.184, 12.143], [10.372, 1.517, 11.936], [0.769, 1.134, 14.892], [0.783, 5.548, 12.077], [5.063, 7.98, 11.625], [5.011, 2.874, 6.421], [5.503, 6.865, 6.121], [4.252, 7.87, 6.129], [7.699, 7.343, 10.799], [2.273, 7.724, 12.276], [0.998, 1.265, 10.785], [9.069, 6.907, 8.435], [4.816, 9.271, 5.413], [10.378, 7.594, 10.761], [3.639, 6.003, 10.91], [6.869, 3.609, 11.776], [2.5, 8.381, 8.477], [2.096, 2.129, 6.812], [8.59, 2.023, 6.614], [3.518, 7.566, 11.246], [5.71, 4.23, 5.84], [5.738, 3.947, 9.105], [0.074, 4.432, 11.143], [7.799, 4.392, 12.833], [7.413, 0.731, 11.452], [10.081, 3.126, 11.985], [1.685, 7.072, 7.942], [0.053, 6.23, 6.203], [9.991, 10.393, 6.33], [1.025, 9.971, 6.556], [1.908, 4.778, 15.146], [6.66, 10.376, 8.792], [6.28, 5.552, 6.628], [3.852, 8.416, 7.596], [5.303, 1.534, 5.539], [3.381, 3.003, 6.387], [5.571, 2.79, 7.966], [1.128, 8.597, 5.727], [0.374, 0.922, 13.319], [5.718, 0.02, 5.987], [2.946, 6.941, 5.636], [2.936, 2.307, 18.802], [8.269, 0.422, 16.254], [6.626, 8.747, 21.744], [4.285, 2.863, 16.14], [1.875, 7.638, 15.687], [6.623, 3.5, 21.745], [6.52, 0.96, 15.279], [8.376, 3.174, 23.556], [8.376, 8.425, 23.556], [4.874, 4.614, 22.038], [3.699, 0.382, 16.8], [1.46, 9.613, 19.98], [10.114, 9.686, 19.098], [10.124, 8.748, 21.74], [1.382, 0.732, 23.503], [8.374, 9.863, 22.03], [1.145, 5.935, 16.579], [2.623, 0.279, 18.73], [8.196, 3.938, 17.517], [10.128, 0.773, 21.549], [4.876, 0.732, 23.503], [3.122, 3.501, 21.746], [10.173, 4.641, 17.701], [5.012, 10.073, 19.689], [4.876, 9.862, 22.031], [6.903, 7.374, 18.199], [1.373, 3.172, 23.563], [3.08, 8.892, 17.931], [8.004, 2.01, 17.84], [6.625, 6.024, 21.554], [3.124, 7.278, 23.135], [8.306, 4.956, 19.622], [3.124, 2.025, 23.13], [4.408, 3.512, 18.04], [10.125, 2.027, 23.131], [4.782, 4.898, 14.637], [10.287, 8.569, 15.206], [1.37, 8.425, 23.557], [1.375, 4.612, 22.038], [10.204, 5.905, 19.428], [1.237, 10.108, 15.38], [3.127, 0.778, 21.543], [8.395, -0.246, 19.921], [2.979, 6.121, 19.395], [4.87, 3.172, 23.559], [6.364, 5.926, 19.401], [5.337, 8.661, 18.088], [10.128, 3.497, 21.744], [8.368, 0.735, 23.5], [1.399, 4.847, 20.006], [1.381, 5.984, 23.507], [1.373, 9.864, 22.03], [9.567, 7.728, 19.198], [3.129, 6.028, 21.551], [3.123, 8.752, 21.748], [10.124, 6.024, 21.553], [8.376, 5.984, 23.509], [9.923, 6.901, 16.204], [6.687, 0.782, 19.315], [6.623, 0.774, 21.544], [4.876, 8.421, 23.556], [6.626, 7.276, 23.135], [1.333, 6.802, 18.428], [5.495, 2.3, 19.241], [10.125, 7.28, 23.132], [4.635, 4.739, 19.893], [4.702, 7.221, 19.411], [6.623, 2.026, 23.128], [8.377, 4.614, 22.036], [4.875, 5.981, 23.513], [9.484, 9.513, 17.185], [6.714, 10.144, 17.639], [8.614, 7.772, 17.508], [8.577, 9.547, 14.819], [3.263, 3.694, 14.442], [9.888, 1.523, 15.671], [7.678, 4.454, 15.67], [6.934, 6.877, 14.104], [6.655, 5.144, 14.229], [1.073, 2.678, 18.327], [5.512, 4.476, 12.181], [7.224, 8.722, 13.865], [3.155, 9.052, 15.959], [6.969, 9.706, 11.948], [3.103, 5.072, 17.697], [3.857, 2.249, 20.4], [4.686, 1.109, 15.178], [4.391, 2.164, 13.704], [3.008, 4.007, 12.531], [9.013, 0.753, 11.492], [6.3, 4.56, 17.916], [0.813, 0.738, 18.22]]}, "run_times": ["melt and quench of 2 cells with the learned potential PET-MAD, 64 runs (164 atoms): 1,994 to 6,087 s each on 4 vCPUs (AMD EPYC, Intel Xeon).", "r²SCAN relaxation, 128 runs (164 atoms): 133 to 857 s each on 16 vCPUs (AMD EPYC, Intel Xeon).", "HSE06 single point, 4 runs (164 atoms): 592 to 781 s each on 16 vCPUs (AMD EPYC, Intel Xeon)."]}